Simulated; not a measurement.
{"formula": "Ba2HfO4", "space_group": "Pbam", "property": "Seebeck coefficient against doping and temperature", "of": {"carriers": "electrons"}, "method": {"name": "Boltzmann equation at a constant relaxation time, on HSE06's bands with spin–orbit coupling, as our own script fitted them to its levels and r²SCAN's", "program": "The DFT code and BoltzTraP2 26.3.1", "known_error": "In our only tests with gaps over 1 eV in r²SCAN, on three oxides and TiCoSb, whose gaps reach 2.2 eV, it fell short of all 14 measured coefficients, typically by a third. Our checks add no k-points between the lines that a note describes, so a value can occasionally be off by several times what they show, above all where many bands cross near an edge, as in a supercell."}, "notes": ["Each mass is that of one parabolic band with as many electrons and the same conductivity or Seebeck coefficient.", "The values without an axis are for grains of all orientations side by side.", "While one sign of carrier conducts, the coefficient depends on how the relaxation time changes with energy, and not on its length. The second set of values has scattering in proportion to the density of states, which in doped crystals missed measurements by more, nearly always falling short, and sometimes had the wrong sign.", "The highest power factor is sought among the dopings of 10¹⁷ to 10²¹ per cm³ that give the coefficient the carriers' own sign, and leave the Fermi level within 0.5 eV of the gap.", "Doping only moves the Fermi level in the static crystal's bands, which is crude at 10²¹ per cm³. Phonon drag and polarons are left out, and whether the crystal can be so doped or so heated isn't calculated.", "The remaining notes are on the crystal's structure and ground state.", "The gap in r²SCAN is typically 20 to 30% too narrow, by our tests."], "caution": "The crystal's structure or ground state is in some doubt; see the notes after the results.", "structure": {"cell": {"a": 6.434, "b": 10.695, "c": 3.423}, "sites": [["Ba", "4g", 0.0623, 0.3229, 0], ["Hf", "2b", 0, 0, 0.5], ["O", "4g", 0.1966, 0.0477, 0], ["O", "4h", 0.1274, 0.8236, 0.5]], "relaxed_in": "r²SCAN", "starting_structure": "a guess, made by putting other elements into a known structure and scaling its cell"}, "values": {"net_doping_per_cm3": [1e+18, 1e+19, 1e+20, 1e+21], "seebeck_coefficient_microvolt_per_K": {"300 K": [-436, -243, -86, -22], "600 K": [-527, -330, -150, -45], "900 K": [-581, -384, -196, -69]}, "seebeck_coefficient_with_scattering_by_density_of_states_microvolt_per_K": {"300 K": [-391, -200, -57, -9], "600 K": [-478, -283, -109, -13], "900 K": [-530, -333, -148, -18]}, "seebeck_coefficient_by_axis_microvolt_per_K": {"a": {"300 K": [-436, -243, -86, -21], "600 K": [-527, -331, -150, -46], "900 K": [-582, -384, -197, -73]}, "b": {"300 K": [-435, -242, -85, null], "600 K": [-524, -328, -147, null], "900 K": [-578, -380, -192, -67]}, "c": {"300 K": [-436, -243, -86, -22], "600 K": [-528, -331, -151, -44], "900 K": [-582, -385, -197, -68]}}, "conductivity_over_relaxation_time_1e18_per_ohm_m_s": {"300 K": [0.049, 0.49, 4.8, 39], "600 K": [0.048, 0.48, 4.7, 39], "900 K": [0.046, 0.46, 4.5, 38]}, "conductivity_over_relaxation_time_by_axis_1e18_per_ohm_m_s": {"a": {"300 K": [0.032, 0.32, 3.1, 25], "600 K": [0.031, 0.31, 3.0, 25], "900 K": [0.03, 0.3, 2.9, 25]}, "b": {"300 K": [0.029, 0.28, 2.7, null], "600 K": [0.027, 0.27, 2.6, null], "900 K": [0.026, 0.26, 2.5, 21]}, "c": {"300 K": [0.088, 0.88, 8.5, 72], "600 K": [0.085, 0.85, 8.3, 71], "900 K": [0.083, 0.83, 8.1, 70]}}, "fermi_level_above_the_conduction_band_bottom_eV": {"300 K": [-0.07, 0.0, 0.12, 0.5], "600 K": [-0.19, -0.06, 0.1, 0.49], "900 K": [-0.33, -0.15, 0.06, 0.48]}, "conductivity_mass_in_electron_masses": {"300 K": [0.57, 0.57, 0.59, 0.71], "600 K": [0.59, 0.59, 0.61, 0.72], "900 K": [0.61, 0.61, 0.62, 0.74]}, "seebeck_mass_in_electron_masses": {"300 K": [0.64, 0.64, 0.65, 0.73], "600 K": [0.65, 0.65, 0.66, 0.76], "900 K": [0.66, 0.66, 0.67, 0.78]}, "highest_power_factor_over_relaxation_time_1e10_W_per_m_K2_s": {"300 K": 3.8, "600 K": 11, "900 K": 19}, "doping_at_that_power_factor_per_cm3": {"300 K": 5e+19, "600 K": 1e+20, "900 K": 3e+20}, "seebeck_coefficient_at_that_power_factor_microvolt_per_K": {"300 K": -127, "600 K": -134, "900 K": -130}, "gap_of_these_bands_eV": 4.4}, "ground_state": {"method": "r²SCAN", "program": "dft", "energy_above_hull_meV_per_atom": 143, "magnetic_order": "none"}, "notes_on_the_results": {"notes": ["The bands are r²SCAN's, corrected by a fit to HSE06's own levels at 39 k-points. Near the edges the fit misses a point that is left out of it by about 6 meV, on average.", "The bands have a gap of 4.40 eV.", "Within 0.3 eV of their bottom, the conduction bands have minima at Γ (one valley).", "The sums count the calculated bands' states within 1.2 eV of the band edges, with BoltzTraP2's limit on the Fermi function's argument (fd._FD_XMAX) set to 60. For the second set, our script finds the mean squared velocity at each energy in bins of 0.005 meV, on up to eight randomly shifted k-meshes.", "BoltzTraP2 interpolated the bands from 442 k-points that symmetry leaves distinct, and misses further points near the edges by about 1 meV. The crystal's lattice planes lie up to 10.7 Å apart, so each k-point near a band edge was put on a line of 12 across the zone, at right angles to those planes. As a check, the sums were repeated with lines of half as many, and with a Fourier series that is smoother from one line to the next, each time with other random shifts. That changes the given tables of Seebeck coefficients and conductivities by 5% or less, with a coefficient's size taken as at least 86 μV/K and at most 500. Any that it changes by over 5%, or doesn't give, is null, as is an axis's coefficient wherever its conductivity is. So is any mass or power factor that rests on one, or itself changes by over 10%, or whose best doping isn't settled.", "The remaining notes are on the crystal's structure and ground state.", "The crystal lies 143 meV per atom above another structure of this formula, one from the Materials Project in space group I4/mmm."]}, "run_times": {"this_property": ["r²SCAN+SOC single point with band energies, 6 runs (14 atoms, 48 k-points): from 9 s (bands at 4 k-points) to 33 s (bands at 74 k-points) on 16 vCPUs (AMD EPYC), summing to 2.3 min.", "Gaussian-process model of a hybrid's correction to the bands, 3 runs: 2 s each on 4 vCPUs (AMD EPYC), summing to 6 s.", "HSE06+SOC single point with band energies, 2 runs (14 atoms, 20 k-points, light settings): 78 s (bands at 12 k-points) and 1.9 min (bands at 18 k-points) on 16 vCPUs (AMD EPYC).", "r²SCAN+SOC single point with band energies, 3 runs (14 atoms, 48 k-points): from 59 s (bands at 79 k-points) to 71 s (bands at 80 k-points) on 16 vCPUs (Intel Xeon), summing to 3.2 min.", "BoltzTraP2, band interpolation and Boltzmann transport, 3 runs (14 atoms, 15 bands): from 17 s (442 irreducible k-points) to 22 s (278 irreducible k-points) on 4 vCPUs (AMD EPYC), summing to 59 s.", "BoltzTraP2, band interpolation and search for valleys (14 atoms, 15 bands, 209 irreducible k-points): 3 s on 4 vCPUs (AMD EPYC).", "Together these used 2.4 vCPU-hours."]}}